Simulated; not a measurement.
{"formula": "Sc3MgPd2", "space_group": "P4/mmm", "property": "optical response and colour of a metal", "method": {"name": "r²SCAN", "program": "dft", "known_error": "In our tests on 21 metals, its reflectance near 633 nm missed the measured one by 4 percentage points in the median, but by 19 to 28 in copper, TiN and AuAl₂, and in an earlier test by 38 in VN."}, "notes": ["The spectrum is that of independent particles, without local fields or spin–orbit coupling. The free electrons' damping isn't calculated, but taken as 0.1 eV. The transitions between bands are smeared by 0.1 eV, and their lifetimes, which would smooth peaks and dips, are left out.", "A reflectance is a flat surface's at normal incidence, and the colour is that of its mirror reflection in daylight. They and ε are means over polarisations. The film is free-standing and has that mean ε, and the sunlight is AM1.5G. The sphere is far smaller than the wavelength, and a value for a range is a mean over photon energy.", "The lowest plasmon is taken as the first energy at which ε₁ rises through zero with an ε₂ under 2, or under 5 if that zero is sharp. The strongest peak of energy loss can lie far higher. Over 8 eV ε₁ often grazes zero, so the plasmon can be many eV wide, and another zero could have counted. Its energy hasn't been tested against measurement."], "structure": {"cell": {"a": 3.376, "c": 10.292}, "sites": [["Sc", "1a", 0, 0, 0], ["Sc", "2g", 0, 0, 0.3055], ["Mg", "1d", 0.5, 0.5, 0.5], ["Pd", "2h", 0.5, 0.5, 0.1574]], "relaxed_in": "r²SCAN", "starting_structure": "a calculated one from the Alexandria database"}, "values": {"unscreened_plasma_energy_of_free_electrons_eV": 4.6, "least_unscreened_plasma_energy_over_polarisations_eV": 3.44, "polarisation_of_plasmon_and_onset": "across c", "lowest_plasmon_eV": 11.39, "interband_onset_eV": null, "reflectance_percent": {"450 nm": 33, "550 nm": 48, "633 nm": 56, "650 nm": 56}, "permittivity_at_633_nm": {"ε1": -5.5, "ε2": 11}, "interband_ε2": {"0.5 eV": 52, "0.75 eV": 31, "1 eV": 20, "1.25 eV": 16, "1.5 eV": 13, "2 eV": 9.9, "3 eV": 5.9, "5 eV": 10}, "plasmonic_quality_−ε1/ε2_at_633_nm": 0.51, "colour_CIELAB": {"L*": 75, "a*": 1, "b*": 16, "C*": 16}, "sunlight_absorbed_by_an_opaque_piece_percent": 40, "daylight_through_a_10_nm_film_percent": 45, "width_of_hyperbolic_range_eV": 0.0, "absorption_of_a_small_sphere_in_water_um2_per_um3": {"400 to 700 nm": 29, "700 to 1350 nm": 7.7}, "mean_interband_ε2_from_800_to_2500_nm": 24}, "ground_state": {"method": "r²SCAN", "program": "dft", "energy_above_hull_meV_per_atom": 26, "magnetic_order": "none"}, "notes_on_the_results": {"notes": ["The free electrons' plasma energy is 4.60 eV (5.1 across c and 3.4 along c). The plasmon is given for light polarised across c, where the crystal conducts best. That polarisation's ε₁ first rises through zero at 2.54 eV, but with an ε₂ of 6.3 that is too damped to count as a plasmon. The lowest zero that is sharp, or has little loss, is the plasmon at 11.39 eV.", "Up to 8 eV, the mean ε₂ of the transitions between bands has a local peak of 13 at 4.7 eV. For light polarised across c, the ε₂ of the transitions between bands is already over 1 at 0.3 eV, the lowest energy that is looked at, so no onset is given. A clear window, in which it stays under 1 just above the plasmon, is looked for only where the plasmon lies under 5 eV.", "At 633 nm, by axis, ε is −4.0 + 9.0i across c and −8.6 + 14i along c. Depending on the polarisation, it reflects 52% across c and 63% along c, a contrast of 11 points.", "Between 0.5 and 5 eV, a small sphere of it in water absorbs with its most prominent peak at 2.68 eV, where its cross-section for each volume is 38 μm² per μm³ and ε is −2.6 + 5.6i for the polarisation that absorbs most. By 5 eV that cross-section has risen further, to 51. The sphere's plasmon needs ε₁ near −3.5 and a small ε₂.", "From 2.55 eV to 3.01 eV, ε₁ is negative for one polarisation and positive for another, and that is the widest of several such stretches. But to count as hyperbolic it has to be larger in size than ε₂ in both, and no such range is 0.05 eV wide. Within that stretch it comes nearest at 2.79 eV, where ε is 1.4 + 5.8i across c and −1.3 + 5.6i along c."]}, "run_times": {"this_property": ["r²SCAN single point with independent-particle optics (6 atoms, 486 k-points, 103 bands, k·p interpolation between the k-points): 53 s on 4 vCPUs (AMD EPYC)."]}}